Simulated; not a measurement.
{"material": "Pb(001) on HfO₂(101) (tetragonal zirconia structure)", "family": "metal films on oxides and halides", "design": {"metal": "Pb(001)", "substrate": "t-HfO2(101)"}, "interface": "Pb(001) on HfO₂(101) (tetragonal zirconia structure)", "metal_structure": "fcc", "model": "A clean film on a clean face, at 0 K. It is strained to a common cell with at least six of its atoms to a layer, and never to a smaller one or a multiple of that, even where the two lattices match, so it usually meets the face at many different sites. The work of adhesion is the work to part them, or twice the metal's surface energy if that is less. The contact angle follows from it by the Young–Dupré equation.", "method": "r²SCAN+rVV10 with PAW at 450 eV, in the DFT code. The learned potential PET-MAD searched for the face's reconstruction and the film's placing, and DFT relaxed the lowest that it found, with the ceramic's lower half held and the film's outer layers rigid. There is no dipole correction. Each material's crystal and surface energy, and an insulator's band edges, were calculated once beforehand, and aren't among this design's timed runs.", "check_against_measurements": {"summary": "The work of adhesion was compared with published wetting, mostly read at second hand (Harding 1970, Ogino 1973, Li 1992, Gladkikh 2015, and others). Nearly all is of liquid drops, whose works were divided by 0.78, the median ratio of the liquids' measured tensions to the calculated surface energies. On 46 pairs, changes were 0.73 J/m² off, against 0.84 for predicting none, but changes of substrate alone were no better than predicting none, and Fe, Co and Ni on silica came out about 1 J/m² too low. So the least change is supported only for a change of metal. A single contact angle, fitted to all pairs, does better, at 0.60. Pairs that reacted in the laboratory were left out, though some are allowed here, such as Ti on MgO. The angle was not scored, and the height and the barrier are unchecked. Three pairs that were found later, on Y₂O₃ and BaTiO₃, were missed by 0.4 to 0.6 J/m², and leave those figures nearly as they are. Only 16 of the listed crystals were compared, so the rest are unchecked, as are films of Sb, Bi and compounds.", "properties": {"work of adhesion": {"bar": "missed, with an error in a change of 0.73 J/m² where at most 0.45 was allowed, and 73% of signs right where 80% were needed", "least_change_taken_as_resolved": "0.8 J/m²"}}, "failed": {"a work of adhesion's change between two substrates": "an error in a change of 0.68 J/m², against a bar of 0.45 and 0.60 for predicting no change"}}, "known_limit": "The work to part is the strained film's, while the metal's surface energy is the unstrained one. The contact angle, the cap on the work of adhesion and any interface energy therefore mix the two, and may be biased where the strain changes the film's area by over 5%, as it does in this cell. The size of that bias wasn't calculated.", "work_of_adhesion_J_per_m2": 0.42, "work_to_part_J_per_m2": 0.42, "work_to_part_before_sides_relax_J_per_m2": 0.48, "work_to_part_by_PET_MAD_J_per_m2": 0.21, "given_back_as_sides_relax_J_per_m2": {"film": 0.02, "ceramic": 0.04}, "contact_angle_degrees": 96, "metal_surface_energy_J_per_m2": 0.47, "ceramic_surface_energy_mean_of_both_faces_J_per_m2": 1.57, "first_layer_above_highest_ceramic_atom_angstrom": 2.56, "first_layer_to_nearest_ceramic_atom": {"Pb–O": {"least_angstrom": 2.57, "mean_angstrom": 3.14, "film_atoms": 10, "film_atoms_near_the_least": 2, "near_means_within_angstrom": 0.35}, "Pb–Hf": {"least_angstrom": 3.53, "mean_angstrom": 3.8, "film_atoms": 10, "film_atoms_near_the_least": 6, "near_means_within_angstrom": 0.35}}, "in_the_top_angstrom_of_a_cell_of_the_bare_face": "2 O and 2 Hf", "area_angstrom2": 134.6, "film_principal_strains": [0.0649, 0.0299], "angle_as_laid_between_film_shortest_in_plane_bond_and_face_shortest_repeat_degrees": 30.4, "k_mesh": [4, 2, 1], "electron_barrier_with_HSE06_edges_eV": 2.16, "ceramic_HSE06_gap_on_its_mesh_eV": 6.36, "barrier_range_over_the_middle_atoms_eV": 0.33, "barrier_definition": "The bulk's HSE06 conduction edge, lined up on the electrostatic potential at the slab's middle atoms, less the slab's r²SCAN+rVV10 Fermi level. The range is the span of those atoms' line-ups. That span is between single sites of a thin, relaxed slab, and isn't the mean's error. In 173 test designs the innermost atoms alone moved the mean by at most about 0.25 eV.", "bulk_HSE06_and_r2SCAN_edges_seconds_on_16_CPUs": 11, "structure_relaxed_by_PET_MAD": {"cell_angstrom": [[-6.285, 3.569, 0.0], [-6.285, -17.843, 0.0], [0.0, 0.0, 28.644]], "elements": ["O", "O", "O", "O", "O", "O", "O", "O", "O", "O", "O", "O", "Hf", "Hf", "Hf", "Hf", "Hf", "Hf", "Hf", "Hf", "Hf", "Hf", "Hf", "Hf", "O", "O", "O", "O", "O", "O", "O", "O", "O", "O", "O", "O", "O", "O", "O", "O", "O", "O", "O", "O", "O", "O", "O", "O", "Hf", "Hf", "Hf", "Hf", "Hf", "Hf", "Hf", "Hf", "Hf", "Hf", "Hf", "Hf", "O", "O", "O", "O", "O", "O", "O", "O", "O", "O", "O", "O", "O", "O", "O", "O", "O", "O", "O", "O", "O", "O", "O", "O", "Hf", "Hf", "Hf", "Hf", "Hf", "Hf", "Hf", "Hf", "Hf", "Hf", "Hf", "Hf", "O", "O", "O", "O", "O", "O", "O", "O", "O", "O", "O", "O", "Pb", "Pb", "Pb", "Pb", "Pb", "Pb", "Pb", "Pb", "Pb", "Pb", "Pb", "Pb", "Pb", "Pb", "Pb", "Pb", "Pb", "Pb", "Pb", "Pb", "Pb", "Pb", "Pb", "Pb", "Pb", "Pb", "Pb", "Pb", "Pb", "Pb", "Pb", "Pb", "Pb", "Pb", "Pb", "Pb", "Pb", "Pb", "Pb", "Pb"], "positions_angstrom": [[-7.322, -12.677, 5.5], [-7.322, -9.108, 5.5], [-7.322, -5.54, 5.5], [-7.322, -1.971, 5.5], [-7.322, -16.245, 5.5], [-1.037, -1.971, 5.5], [-10.786, -14.319, 5.749], [-10.786, -10.75, 5.749], [-4.501, -10.75, 5.749], [-4.501, -7.182, 5.749], [-4.501, -0.045, 5.749], [-4.501, -3.613, 5.749], [-8.534, -14.212, 6.448], [-8.534, -10.643, 6.448], [-8.534, -7.074, 6.448], [-8.534, -3.506, 6.448], [-2.248, 0.063, 6.448], [-2.248, -3.506, 6.448], [-11.754, -12.555, 6.359], [-5.469, -12.555, 6.359], [-5.469, -8.986, 6.359], [-5.469, -5.418, 6.359], [-5.469, 1.719, 6.359], [-5.469, -1.849, 6.359], [-9.366, -12.484, 7.045], [-9.366, -8.916, 7.045], [-9.366, -5.347, 7.045], [-3.081, -5.347, 7.045], [-9.366, -16.053, 7.045], [-3.081, -1.778, 7.045], [-6.664, -14.399, 7.266], [-6.664, -10.83, 7.266], [-6.664, -7.262, 7.266], [-6.664, -3.693, 7.266], [-0.379, -0.125, 7.266], [-6.664, -0.125, 7.266], [-11.522, -12.607, 8.417], [-5.237, -12.607, 8.417], [-5.237, -9.038, 8.417], [-5.237, -5.47, 8.417], [-5.237, 1.667, 8.417], [-5.237, -1.901, 8.417], [-8.788, -14.274, 8.719], [-8.788, -10.706, 8.719], [-8.788, -7.137, 8.719], [-8.788, -3.569, 8.719], [-2.503, -0.0, 8.719], [-2.503, -3.569, 8.719], [-6.492, -14.274, 9.303], [-6.492, -10.706, 9.303], [-6.492, -7.137, 9.303], [-6.492, -3.569, 9.303], [-0.207, -0.0, 9.303], [-6.492, -0.0, 9.303], [-9.635, -12.49, 9.303], [-9.635, -8.922, 9.303], [-3.35, -8.922, 9.303], [-3.35, -5.353, 9.303], [-3.35, 1.784, 9.303], [-3.35, -1.784, 9.303], [-7.351, -12.489, 9.964], [-7.375, -8.932, 9.947], [-7.354, -5.349, 9.971], [-7.361, -1.798, 9.966], [-7.371, -16.072, 9.961], [-1.054, -1.778, 9.974], [-10.902, -14.378, 10.169], [-10.914, -10.861, 10.225], [-4.612, -10.822, 10.187], [-4.617, -7.267, 10.21], [-4.627, -0.142, 10.242], [-4.622, -3.672, 10.175], [-9.451, -12.678, 11.387], [-9.505, -9.045, 11.355], [-9.472, -5.503, 11.377], [-3.229, -5.434, 11.349], [-3.222, 1.73, 11.358], [-3.153, -1.994, 11.4], [-6.789, -14.283, 11.663], [-6.697, -10.689, 11.621], [-6.759, -7.156, 11.619], [-6.678, -3.572, 11.657], [-0.377, 0.026, 11.633], [-6.828, -0.017, 11.694], [-10.71, -14.315, 12.219], [-10.701, -10.751, 12.265], [-4.404, -10.737, 12.238], [-4.422, -7.192, 12.256], [-4.429, -0.058, 12.284], [-4.448, -3.628, 12.231], [-7.563, -12.409, 12.167], [-7.645, -8.89, 12.174], [-7.58, -5.317, 12.173], [-7.669, -1.805, 12.204], [-7.649, -16.049, 12.179], [-1.265, -1.7, 12.173], [-11.585, -12.519, 12.939], [-5.346, -12.531, 12.9], [-5.317, -8.96, 12.927], [-5.366, -5.424, 12.903], [-5.356, 1.742, 12.882], [-5.296, -1.815, 12.927], [-8.879, -14.537, 13.275], [-8.796, -10.836, 13.105], [-8.838, -7.353, 13.172], [-8.798, -3.676, 13.084], [-2.497, -0.09, 13.062], [-2.658, -3.938, 13.32], [-7.614, 2.099, 15.942], [-9.347, -0.992, 15.668], [-11.371, -4.217, 16.008], [-13.313, -7.538, 15.944], [-15.067, -10.794, 15.716], [-10.759, 3.909, 15.986], [-12.721, 0.683, 15.937], [-8.196, -6.155, 15.907], [-10.089, -9.243, 15.943], [-12.054, -12.428, 15.971], [-5.137, 2.846, 18.076], [-6.948, -0.384, 18.11], [-8.837, -3.63, 18.138], [-10.735, -6.754, 18.08], [-12.564, -9.93, 18.146], [-8.25, 4.529, 18.104], [-10.156, 1.393, 18.06], [-12.039, -1.75, 18.145], [-13.865, -5.028, 18.111], [-15.797, -8.18, 18.096], [-7.609, 2.133, 20.667], [-9.494, -1.079, 20.667], [-11.38, -4.291, 20.667], [-13.265, -7.503, 20.667], [-15.151, -10.714, 20.667], [-10.751, 3.917, 20.667], [-12.637, 0.705, 20.667], [-8.237, -6.075, 20.667], [-10.123, -9.287, 20.667], [-12.008, -12.499, 20.667], [-5.094, 2.846, 23.144], [-6.98, -0.365, 23.144], [-8.866, -3.577, 23.144], [-10.751, -6.789, 23.144], [-12.637, -10.001, 23.144], [-8.237, 4.631, 23.144], [-10.123, 1.419, 23.144], [-12.008, -1.793, 23.144], [-13.894, -5.004, 23.144], [-15.78, -8.216, 23.144]]}, "structure_relaxed_by_DFT": {"cell_angstrom": [[-6.285, 3.569, 0.0], [-6.285, -17.843, 0.0], [0.0, 0.0, 28.644]], "elements": ["O", "O", "O", "O", "O", "O", "O", "O", "O", "O", "O", "O", "Hf", "Hf", "Hf", "Hf", "Hf", "Hf", "Hf", "Hf", "Hf", "Hf", "Hf", "Hf", "O", "O", "O", "O", "O", "O", "O", "O", "O", "O", "O", "O", "O", "O", "O", "O", "O", "O", "O", "O", "O", "O", "O", "O", "Hf", "Hf", "Hf", "Hf", "Hf", "Hf", "Hf", "Hf", "Hf", "Hf", "Hf", "Hf", "O", "O", "O", "O", "O", "O", "O", "O", "O", "O", "O", "O", "O", "O", "O", "O", "O", "O", "O", "O", "O", "O", "O", "O", "Hf", "Hf", "Hf", "Hf", "Hf", "Hf", "Hf", "Hf", "Hf", "Hf", "Hf", "Hf", "O", "O", "O", "O", "O", "O", "O", "O", "O", "O", "O", "O", "Pb", "Pb", "Pb", "Pb", "Pb", "Pb", "Pb", "Pb", "Pb", "Pb", "Pb", "Pb", "Pb", "Pb", "Pb", "Pb", "Pb", "Pb", "Pb", "Pb", "Pb", "Pb", "Pb", "Pb", "Pb", "Pb", "Pb", "Pb", "Pb", "Pb", "Pb", "Pb", "Pb", "Pb", "Pb", "Pb", "Pb", "Pb", "Pb", "Pb"], "positions_angstrom": [[-7.322, -12.677, 5.5], [-7.322, -9.108, 5.5], [-7.322, -5.54, 5.5], [-7.322, -1.971, 5.5], [-7.322, -16.245, 5.5], [-1.037, -1.971, 5.5], [-10.786, -14.319, 5.749], [-10.786, -10.75, 5.749], [-4.501, -10.75, 5.749], [-4.501, -7.182, 5.749], [-4.501, -0.045, 5.749], [-4.501, -3.613, 5.749], [-8.534, -14.212, 6.448], [-8.534, -10.643, 6.448], [-8.534, -7.074, 6.448], [-8.534, -3.506, 6.448], [-2.248, 0.063, 6.448], [-2.248, -3.506, 6.448], [-11.754, -12.555, 6.359], [-5.469, -12.555, 6.359], [-5.469, -8.986, 6.359], [-5.469, -5.418, 6.359], [-5.469, 1.719, 6.359], [-5.469, -1.849, 6.359], [-9.366, -12.484, 7.045], [-9.366, -8.916, 7.045], [-9.366, -5.347, 7.045], [-3.081, -5.347, 7.045], [-9.366, -16.053, 7.045], [-3.081, -1.778, 7.045], [-6.664, -14.399, 7.266], [-6.664, -10.83, 7.266], [-6.664, -7.262, 7.266], [-6.664, -3.693, 7.266], [-0.379, -0.125, 7.266], [-6.664, -0.125, 7.266], [-11.522, -12.607, 8.417], [-5.237, -12.607, 8.417], [-5.237, -9.038, 8.417], [-5.237, -5.47, 8.417], [-5.237, 1.667, 8.417], [-5.237, -1.901, 8.417], [-8.788, -14.274, 8.719], [-8.788, -10.706, 8.719], [-8.788, -7.137, 8.719], [-8.788, -3.569, 8.719], [-2.503, 0.0, 8.719], [-2.503, -3.569, 8.719], [-6.492, -14.274, 9.303], [-6.492, -10.706, 9.303], [-6.492, -7.137, 9.303], [-6.492, -3.569, 9.303], [-0.207, 0.0, 9.303], [-6.492, 0.0, 9.303], [-9.635, -12.49, 9.303], [-9.635, -8.922, 9.303], [-3.35, -8.922, 9.303], [-3.35, -5.353, 9.303], [-3.35, 1.784, 9.303], [-3.35, -1.784, 9.303], [-7.362, -12.494, 9.899], [-7.374, -8.925, 9.897], [-7.358, -5.352, 9.904], [-7.37, -1.793, 9.898], [-7.377, -16.073, 9.899], [-1.072, -1.785, 9.899], [-10.898, -14.368, 10.155], [-10.912, -10.846, 10.196], [-4.614, -10.816, 10.17], [-4.624, -7.276, 10.208], [-4.621, -0.126, 10.213], [-4.613, -3.661, 10.162], [-9.453, -12.644, 11.355], [-9.492, -9.051, 11.317], [-9.444, -5.53, 11.365], [-3.205, -5.449, 11.321], [-3.206, 1.724, 11.326], [-3.149, -1.944, 11.373], [-6.825, -14.285, 11.589], [-6.757, -10.702, 11.563], [-6.822, -7.139, 11.606], [-6.735, -3.559, 11.582], [-0.439, 0.009, 11.569], [-6.838, -0.0, 11.614], [-10.698, -14.316, 12.202], [-10.693, -10.763, 12.242], [-4.408, -10.759, 12.23], [-4.425, -7.193, 12.263], [-4.408, -0.046, 12.267], [-4.424, -3.607, 12.213], [-7.575, -12.422, 12.181], [-7.652, -8.891, 12.186], [-7.573, -5.274, 12.202], [-7.652, -1.76, 12.201], [-7.644, -16.044, 12.174], [-1.276, -1.702, 12.21], [-11.623, -12.532, 12.836], [-5.372, -12.546, 12.8], [-5.349, -8.976, 12.84], [-5.36, -5.39, 12.808], [-5.356, 1.757, 12.794], [-5.328, -1.809, 12.828], [-8.884, -14.499, 13.187], [-8.824, -10.836, 13.077], [-8.909, -7.456, 13.186], [-8.828, -3.682, 13.058], [-2.509, -0.057, 13.048], [-2.632, -3.861, 13.208], [-7.573, 1.966, 15.734], [-9.33, -1.099, 15.68], [-11.37, -3.998, 15.809], [-13.289, -7.752, 15.8], [-14.946, -10.709, 15.738], [-10.839, 3.897, 15.793], [-12.79, 0.644, 15.769], [-7.959, -6.002, 15.681], [-10.206, -9.419, 15.787], [-12.052, -12.242, 15.877], [-5.118, 2.888, 17.822], [-6.932, -0.409, 18.0], [-8.851, -3.641, 18.007], [-10.635, -6.669, 17.744], [-12.565, -9.914, 18.152], [-8.289, 4.412, 17.889], [-10.192, 1.384, 17.857], [-11.936, -1.68, 18.046], [-13.875, -5.059, 17.81], [-15.753, -8.21, 18.008], [-7.589, 2.131, 20.424], [-9.475, -1.08, 20.424], [-11.36, -4.292, 20.424], [-13.246, -7.504, 20.424], [-15.131, -10.716, 20.424], [-10.732, 3.916, 20.424], [-12.617, 0.704, 20.424], [-8.218, -6.076, 20.424], [-10.103, -9.288, 20.424], [-11.989, -12.5, 20.424], [-5.075, 2.845, 22.901], [-6.96, -0.367, 22.901], [-8.846, -3.578, 22.901], [-10.732, -6.79, 22.901], [-12.617, -10.002, 22.901], [-8.218, 4.629, 22.901], [-10.103, 1.418, 22.901], [-11.989, -1.794, 22.901], [-13.874, -5.006, 22.901], [-15.76, -8.218, 22.901]]}, "run_times": ["search of a film's placings with PET-MAD (148 atoms): 116 s on 16 vCPUs (AMD EPYC).", "r²SCAN+rVV10 relaxation of a slab, 5 runs (40 to 148 atoms): 55 to 1,018 s each on 16 vCPUs (AMD EPYC).", "r²SCAN+rVV10 levels of a slab (148 atoms): 174 s on 16 vCPUs (AMD EPYC)."]}